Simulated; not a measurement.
{"formula": "Ba2SrS3", "space_group": "P-3m1", "property": "phonon spectrum", "method": {"name": "harmonic phonons by finite displacements in r²SCAN+rVV10", "program": "The DFT code for the forces and phonopy 4.13 for the interpolation, with our own scripts for the force constants and sums", "known_error": "In our tests of r²SCAN on insulators without moments, the highest optical frequency at Γ, without any longitudinal shift, was typically 1.3% from the measured one (91 crystals) and the entropy at 298 K 1.2% (62), with nine in ten within about 6 and 4%, but one soft polar mode was 30% too low."}, "notes": ["The force constants are from frozen waves at 8 distinct wavevectors, on a superlattice that is at least 17 Å across.", "The LO–TO splitting is from Born charges and ε∞ found by perturbation theory with r²SCAN.", "The optical frequencies at Γ are without the shift of the longitudinal modes.", "The sums over the modes are given whether or not the crystal survives to each temperature, and leave out anharmonicity and thermal expansion.", "An instability between the calculated wavevectors could be missed, as could a weak one to a uniform strain.", "The Debye temperature is that of a Debye spectrum with the same mean frequency, and can lie far from the usual one, which rests on the sound waves.", "The dispersion's lines are in the reciprocal axes of the conventional cell, and run from Γ up to the wave that doubles the primitive cell. A point with * is interpolated, which is least sure for the lowest branches, and can make a real mode imaginary. At ζ = 0 the longitudinal modes have their shift for that direction.", "The remaining notes are on the crystal's structure and ground state.", "The gap in r²SCAN+rVV10 is typically 20 to 30% too narrow, by our tests."], "values": {"has_imaginary_modes": false, "highest_frequency_cm-1": 270, "optical_frequencies_at_gamma_cm-1": [69, 69, 81, 81, 116, 130, 162, 162, 165, 175, 175, 176, 176, 247, 252], "highest_longitudinal_frequency_at_gamma_cm-1": 270, "frequencies_at_zone_boundary_cm-1": {"A": [42, 42, 46, 46, 62, 70, 86, 86, 151, 163, 163, 172, 172, 178, 178, 238, 262, 265], "M": [67, 68, 77, 84, 93, 96, 118, 125, 146, 170, 174, 175, 177, 181, 184, 199, 227, 229], "L": [68, 76, 80, 80, 93, 100, 107, 121, 152, 169, 176, 177, 180, 181, 188, 200, 209, 237]}, "dispersion_cm-1": {"(ζ, 0, 0)": {"ζ = 0": [0, 0, 0, 69, 69, 81, 81, 116, 130, 162, 165, 173, 175, 175, 176, 247, 252, 269], "ζ = 1/8*": [29, 31, 49, 69, 71, 82, 83, 117, 130, 164, 167, 175, 175, 176, 178, 240, 244, 265], "ζ = 1/4": [51, 57, 69, 77, 79, 88, 92, 121, 131, 167, 172, 175, 178, 178, 182, 221, 230, 255], "ζ = 3/8*": [64, 70, 72, 79, 90, 92, 114, 123, 138, 169, 175, 176, 178, 181, 183, 203, 224, 240], "ζ = 1/2": [67, 68, 77, 84, 93, 96, 118, 125, 146, 170, 174, 175, 177, 181, 184, 199, 227, 229]}, "(ζ, ζ, 0)": {"ζ = 0": [0, 0, 0, 69, 69, 81, 81, 116, 130, 162, 165, 173, 175, 175, 176, 247, 252, 269], "ζ = 1/6*": [54, 67, 75, 78, 80, 93, 100, 122, 128, 170, 173, 177, 178, 181, 183, 220, 221, 249], "ζ = 1/4": [74, 78, 80, 88, 90, 107, 113, 121, 133, 174, 176, 179, 180, 184, 192, 207, 211, 230], "ζ = 1/3*": [80, 80, 86, 95, 95, 111, 113, 128, 128, 174, 174, 178, 188, 189, 189, 212, 212, 212], "ζ = 1/2": [67, 68, 77, 84, 93, 96, 118, 125, 146, 170, 174, 175, 177, 181, 184, 199, 227, 229]}, "(0, 0, ζ)": {"ζ = 0": [0, 0, 0, 69, 69, 81, 81, 116, 131, 162, 162, 175, 175, 176, 176, 247, 252, 270], "ζ = 1/8*": [12, 12, 17, 66, 66, 82, 82, 108, 136, 162, 162, 174, 174, 176, 176, 245, 254, 269], "ζ = 1/4*": [23, 23, 33, 61, 61, 84, 84, 96, 144, 163, 163, 173, 173, 177, 177, 241, 257, 268], "ζ = 3/8*": [34, 34, 49, 53, 53, 82, 86, 86, 149, 163, 163, 172, 172, 178, 178, 239, 260, 266], "ζ = 1/2": [42, 42, 46, 46, 62, 70, 86, 86, 151, 163, 163, 172, 172, 178, 178, 238, 262, 265]}}, "density_of_states": {"bin_width_cm-1": 20, "percent_of_modes": [0, 1, 4, 13, 15, 7, 8, 1, 23, 12, 6, 6, 3, 1]}, "mean_frequency_cm-1": 142, "mean_frequency_by_element_cm-1": {"Ba": 92, "Sr": 114, "S": 185}, "debye_temperature_of_the_mean_frequency_K": 273, "widest_gap_cm-1": 10, "branch_groups": [{"branches": 9, "range_cm-1": [0, 152], "kinetic_energy_percent": {"Ba": 62, "Sr": 30}}, {"branches": 9, "range_cm-1": [162, 270], "kinetic_energy_percent": {"S": 92}}], "zero_point_energy_meV_per_atom": 26.5, "vibrational_free_energy_meV_per_atom": {"50 K": 26, "100 K": 21, "200 K": -1, "298 K": -35, "600 K": -181, "1000 K": -434}, "vibrational_entropy_J_per_K_mol_atoms": {"50 K": 4.5, "100 K": 13.8, "200 K": 27.9, "298 K": 37.2, "600 K": 54.3, "1000 K": 66.9}, "isochoric_heat_capacity_J_per_K_mol_atoms": {"50 K": 8.9, "100 K": 17.6, "200 K": 22.6, "298 K": 23.8, "600 K": 24.7, "1000 K": 24.8}, "isochoric_specific_heat_at_298_K_J_per_g_K": 0.312, "mean_on_site_force_constant_N_per_m": {"Ba": 78, "Sr": 74, "S": 68}, "rms_displacement_along_one_axis_at_298_K_Å": {"Ba": 0.097, "Sr": 0.097, "S": 0.101}, "rms_displacement_along_one_axis_at_0_K_Å": {"Ba": 0.039, "Sr": 0.043, "S": 0.056}, "rms_displacement_by_axis_at_298_K_Å": {"Ba": {"c": 0.098, "perpendicular to c": 0.096}, "Sr": {"c": 0.095, "perpendicular to c": 0.098}, "S": {"c": 0.101, "perpendicular to c": 0.101}}}, "structure": {"cell": {"a": 4.427, "c": 10.878}, "sites": [["Ba", "2d", "1/3", "2/3", 0.3271], ["Sr", "1a", 0, 0, 0], ["S", "1b", 0, 0, 0.5], ["S", "2d", "1/3", "2/3", 0.8457]], "relaxed_in": "r²SCAN+rVV10", "starting_structure": "a calculated one from the Open Quantum Materials Database"}, "ground_state": {"method": "r²SCAN+rVV10", "program": "dft", "energy_above_hull_meV_per_atom": 12, "magnetic_order": "none"}, "notes_on_the_results": {"notes": ["The zone's boundary is listed only where a wave doubles the cell. The softest mode there has 87% of its kinetic energy on Ba and 13% on S, and moves the atoms mostly perpendicular to c."]}, "run_times": {"this_property": ["r²SCAN+rVV10 single point, 9 runs (6 atoms, 192 k-points): 11 to 23 s each on 4 vCPUs (AMD EPYC), summing to 3.1 min.", "r²SCAN+rVV10 single point, 39 runs: from 11 s (12 atoms, 96 k-points) to 27 s (24 atoms, 48 k-points) on 16 vCPUs (AMD EPYC), summing to 13 min.", "r²SCAN DFPT permittivity and Born charges with their ground state (6 atoms, 72 k-points, further k-points of its own for the field's response): 23 s on 4 vCPUs (AMD EPYC).", "phonopy, phonon spectrum and thermal properties from given force constants (6 atoms): 2 s on 4 vCPUs (AMD EPYC).", "phonopy, phonon density of states from given force constants (6 atoms): 3 s on 4 vCPUs (AMD EPYC).", "phonopy, phonon dispersion from given force constants (6 atoms): 2 s on 4 vCPUs (AMD EPYC).", "Together these used 3.6 vCPU-hours."]}}